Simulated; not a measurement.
{"formula": "WSeS", "space_group": "P-3m1", "property": "large polarons", "method": {"name": "r²SCAN+rVV10, by Fröhlich's model and Feynman's solution of it, from the band masses, the Born charges and the vibrations at Γ, with the response to a field in r²SCAN", "program": "our DFT code", "known_error": "In our tests on six simple semiconductors and halides, the electrons' coupling lay within 20% of the value that follows from measurements in five (listed by Devreese, arXiv:cond-mat/0004497) and was half of it in CuCl (whose measured phonon we took from memory), and holes, edges of d or f bands and compounds of Pb, Bi or Po weren't tested."}, "notes": ["Spin–orbit coupling is left out. Where the edge is made of the p, d or f levels of W or Se, it can change a mass severalfold, and the other values change with the mass.", "Masses are in electron masses, at the polar phonons' energy from each band edge, and α is the Fröhlich coupling. The model leaves out short-range forces, which can trap a carrier whatever its α.", "Here k is in the reciprocal vectors of the cell that is given."], "caution": "Some of these results are doubtful; see the notes after them.", "values": {"electron_frohlich_coupling": 0.012, "electron_polaron_binding_meV": 0.34, "electron_polaron_mass_m_e": 0.54, "hole_frohlich_coupling": 0.014, "hole_polaron_binding_meV": 0.42, "hole_polaron_mass_m_e": 0.78, "mean_longitudinal_polar_phonon_meV": 29}, "structure": {"cell": {"a": 3.234, "c": 12.83}, "sites": [["W", "2d", "1/3", "2/3", 0.2402], ["Se", "2d", "1/3", "2/3", 0.6274], ["S", "2d", "1/3", "2/3", 0.879]], "relaxed_in": "r²SCAN+rVV10", "starting_structure": "a calculated one from the Materials Project"}, "ground_state": {"method": "r²SCAN+rVV10", "program": "our DFT code", "energy_above_hull_meV_per_atom": 11, "magnetic_order": "none"}, "notes_on_the_results": {"notes": ["ε∞ is 11.23 and ε₀ is 11.3, and 1/ε∞ − 1/ε₀, as a mean over directions, is 0.000739. The longitudinal polar modes that screen most lie between 25 and 41 meV.", "Electrons, at a point near k = (0.18, 0.18, 0): the conductivity mass is 0.54, and α uses ⟨√m⟩² = 0.54. Summed over the polar modes, α is 0.01, and with a mean phonon of 29 meV the length √(ħ/2mω) is 15.6 Å. The polaron is bound by 0.34 meV, and its mass is 0.54.", "Holes, at Γ: the conductivity mass is 0.78, and α uses ⟨√m⟩² = 0.80. Summed over the polar modes, α is 0.01, and with a mean phonon of 29 meV the length √(ħ/2mω) is 12.8 Å. The polaron is bound by 0.42 meV, and its mass is 0.78.", "With so narrow a calculated gap, ε∞ and a light band's mass can be far off, and the polarons' values with them.", "The remaining notes are on the crystal's structure and ground state.", "Only estimates put some other structures of this formula higher, so one may still be lower. They rest on stored DFT results in VASP's r²SCAN+rVV10, shifted by a fit to the scale of our DFT code's r²SCAN+rVV10. Only the shift depends on structures that a learned potential relaxed.", "At its size, the gap in r²SCAN+rVV10 is typically 20 to 40% too narrow, by our tests, and can be under half the real one."]}, "run_times": {"this_property": ["Our DFT code, r²SCAN+rVV10 finite-difference Γ-point phonons with their ground state (6 atoms, 225 k-points): 17 s on 16 vCPUs (AMD EPYC).", "Our DFT code, r²SCAN DFPT permittivity and Born charges with their ground state (6 atoms, 225 k-points, 225-point k-mesh for the density and further k-points of its own for the field's response): 11 s on 16 vCPUs (AMD EPYC).", "Our DFT code, r²SCAN+rVV10 single point with band energies, 5 runs (6 atoms, 225 k-points): from 4 s (bands at 1 k-point) to 17 s (bands at 197 k-points) on 4 vCPUs (AMD EPYC), summing to 34 s.", "Together these used 9.7 vCPU-minutes."]}}